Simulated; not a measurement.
{"formula": "Ca2BiTaO6", "space_group": "R-3", "property": "effective masses", "method": {"name": "r²SCAN without spin–orbit coupling or phonons, as the bare bands' conductivity masses, averaged over each edge's carriers at 300 K", "program": "The DFT code and BoltzTraP2 26.3.1", "known_error": "Without spin–orbit coupling, masses in compounds of Tl, Pb, Bi, Po or At can be far off, and in our tests on two lead chalcogenides were about four times the measured ones or more."}, "notes": ["A carrier's mass is the harmonic mean over directions.", "The distance to the next band is the least at one k-point, among the states within 0.1 eV of the edge.", "Spin–orbit coupling on its heavy atoms can change the masses markedly.", "Coordinates of k are in the reciprocal axes of the conventional cell.", "The remaining notes are on the crystal's structure and ground state.", "With spin–orbit coupling a gap in r²SCAN is usually too narrow, so it needn't be nearer the real one than the gap without."], "values": {"electron_mass_mₑ": 0.94, "electron_masses_by_direction_mₑ": {"in the ab plane": 0.73, "along c": 2.2}, "electron_density_of_states_mass_mₑ": 1.0, "effective_density_of_conduction_states_at_300_K_per_cm3": 2.5e+19, "conduction_bottom_at": "zone-boundary point k = (0, 0, 1.5)", "distance_to_the_next_conduction_band_eV": 0.88, "hole_mass_mₑ": 0.68, "hole_masses_by_direction_mₑ": {"in the ab plane": 0.49, "along c": 3.1}, "hole_density_of_states_mass_mₑ": 0.87, "effective_density_of_valence_states_at_300_K_per_cm3": 2e+19, "valence_top_at": "zone-boundary point k = (0, 0, 1.5)", "distance_to_the_next_valence_band_eV": 1.47}, "structure": {"cell": {"a": 5.867, "c": 14.156}, "sites": [["Ca", "6c", 0, 0, 0.276], ["Bi", "3a", 0, 0, 0], ["Ta", "3b", 0, 0, 0.5], ["O", "18f", 0.0291, 0.2868, 0.5839]], "relaxed_in": "r²SCAN", "starting_structure": "a calculated one from the Alexandria database"}, "ground_state": {"method": "r²SCAN", "program": "dft", "energy_above_hull_meV_per_atom": 81, "magnetic_order": "none"}, "notes_on_the_results": {"notes": ["The remaining notes are on the crystal's structure and ground state.", "Without spin–orbit coupling, a wide gap in r²SCAN of an oxide of Bi is typically within about 10% of the measured edge of absorption."]}, "run_times": {"this_property": ["r²SCAN single point with band energies, 2 runs (10 atoms, 4×4×4 k-mesh): 5 s (bands at 28 k-points) and 6 s (bands at 60 k-points) on 4 vCPUs (AMD EPYC).", "r²SCAN single point with band energies, 4 runs (10 atoms, 4×4×4 k-mesh): from 4 s (bands at 259 k-points) to 8 s (bands at 320 k-points) on 16 vCPUs, summing to 26 s.", "BoltzTraP2, band interpolation and Boltzmann transport (10 atoms, 2 bands, 599 irreducible k-points): 37 s on 4 vCPUs (AMD EPYC).", "Together these used 10 vCPU-minutes."]}}